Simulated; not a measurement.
{"material": "amorphous Sn₇₃In₂₇ oxide", "nominal_atomic_percent": {"In": 9.42, "O": 65.1, "Sn": 25.48}, "how_its_cells_were_made": "The learned potential PET-MAD-S 1.6 cooled 6 melts of about 102 atoms (starting temperature 3400 to 4000 K) at 75 to 88 K/ps, with its pressure corrected to DFT's, to 45% of their starting temperature, and then to 300 K in a few ps. VASP, in r²SCAN+rVV10 without spin, then relaxed each glass's atoms and volume at 0 K. Springs kept the hot anions from pairing. So fast a quench leaves more disorder than a real glass has, and the composition may really crystallise or unmix.", "cells": 6, "density": {"method": "The volume that VASP's r²SCAN+rVV10 gave after the learned potential's quench.", "known_error": "It was 4% from the measured density (root mean square) in 45 oxide glasses and dense films.", "g_per_cm3": 6.75}, "thermal_conductivity": {"method": "Calculated by the harmonic theory of Allen and Feldman, in r²SCAN+rVV10 without spin, by our plane-wave PAW DFT code. That relaxed each cell's atoms again at its volume, to 0.003 eV/Å, and found its force constants by perturbation theory, at 500 eV and Γ. They were interpolated to 4×4×4 wavevectors, with the long-ranged forces of the Born charges. A mode's diffusivity sums its couplings to the others by the heat flux, and we gave that sum's delta function a Gaussian's standard deviation of 1 to 1.1 meV, which is four spacings of the lower half of the modes. The modes have Bose–Einstein statistics, and the structure is frozen at every temperature. Anharmonicity, the long free paths of sound waves, any electrons' heat and a film's interfaces are left out.", "known_error": "It usually reads low, and it failed its check on films. For about 55 bulk oxide glasses at room temperature, it gave a median 0.8 of the measured value, and 0.65 to 1.1 for eight in ten. About a quarter of those were measured as diffusivities, which we multiplied by our own heat capacities. For 19 oxide and nitride films the median was 0.8 too, but that range was 0.5 to 1.6, and it predicted the changes between one laboratory's films no better than assuming none. In–Zn and In–Ga–Zn oxides read 0.45 to 0.75, and no oxide of Hf or Zr could be checked. Other temperatures are nearly unchecked, and the cold values can be much lower still, as Si₃N₄'s was at 100 K.", "numerical_tests": "In tests on three to fourteen oxide cells each, other k-points, a higher cutoff or HSE06 moved the value at 300 K by under 2%. Twice the atoms moved Al₂O₃'s by 2%, and SiO₂'s by −1 ± 8%. VASP's force constants, with our own sum, agreed within 3% in two cells.", "cautions": ["Some of these results are doubtful; see the notes after them."], "at_300_k_w_per_m_k": 0.831, "its_standard_error_over_the_cells": 0.01, "by_cell_at_300_k_w_per_m_k": {"1": 0.821, "2": 0.85, "3": 0.821, "4": 0.875, "5": 0.819, "6": 0.797}, "thermal_diffusivity_at_300_k_mm2_per_s": 0.334, "by_temperature_w_per_m_k": {"100 K": 0.449, "150 K": 0.599, "200 K": 0.704, "250 K": 0.778, "300 K": 0.831, "400 K": 0.895, "500 K": 0.93, "600 K": 0.951}, "notes_on_the_results": {"cautions": ["In cell 5, the Bragg reflections are near or over our limit for a glass, so there may be some crystalline order.", "In cell 3, some interpolated modes away from Γ are imaginary, and are left out."]}}, "minimum_thermal_conductivity": {"method": "Cahill and Pohl's formula, for comparison, with the speeds of sound from Voigt's averages of VASP's r²SCAN+rVV10 elastic constants. For those a learned potential proposed how the ions follow a strain.", "known_error": "For about 75 oxides and nitrides, the value at 300 K was a median 1.0 times the measured one, and 0.7 to 1.6 for eight in ten. Such cells' Young's moduli average about a fifth under the measured ones, so the speeds are probably a tenth low.", "longitudinal_and_transverse_speeds_km_per_s": [5.17, 2.63], "at_300_k_w_per_m_k": 0.95, "at_high_temperature_w_per_m_k": 1.1}, "thermodynamics": {"method": "Our harmonic sums over the same r²SCAN+rVV10 modes of our DFT code, at constant volume.", "known_error": "They weren't checked against measurements. They leave out anharmonicity, expansion, the glass transition and the configurational entropy.", "heat_capacity_j_per_g_k": {"100 K": 0.157, "150 K": 0.233, "200 K": 0.292, "250 K": 0.336, "300 K": 0.369, "400 K": 0.41, "500 K": 0.434, "600 K": 0.448}, "vibrational_entropy_at_300_k_j_per_k_and_mole_of_atoms": 20.3, "zero_point_energy_mev_per_atom": 66.9}, "vibrations": {"method": "Our sums over the same harmonic r²SCAN+rVV10 modes and Allen–Feldman diffusivities of our DFT code, with the cells pooled. A participation ratio is 1 where all atoms share a mode's energy equally.", "known_error": "They weren't checked against measurements. In four cells of various glasses, VASP's wavenumbers agreed within about 5 cm⁻¹ (root mean square). So small a cell describes the lowest band poorly, and overstates a localised mode's participation ratio.", "columns": ["per cent of the modes", "their mean diffusivity in mm²/s", "per cent of the conductivity at 300 K", "their mean participation ratio at Γ", "per cent of the infrared intensity at Γ, by the Born charges of every cell"], "by_wavenumber_per_cm": {"0 to 50": [1.6, 0.887, 5.6, 0.15, 0.2], "50 to 100": [7.7, 0.511, 15.4, 0.26, 1.3], "100 to 150": [10.2, 0.455, 17.7, 0.31, 2.0], "150 to 200": [9.8, 0.407, 14.7, 0.38, 5.0], "200 to 250": [9.6, 0.319, 10.9, 0.4, 7.4], "250 to 300": [8.2, 0.258, 7.2, 0.39, 8.7], "300 to 350": [6.0, 0.215, 4.2, 0.32, 8.9], "350 to 400": [5.5, 0.198, 3.3, 0.27, 7.5], "400 to 450": [6.1, 0.242, 4.1, 0.27, 13.5], "450 to 500": [6.3, 0.272, 4.5, 0.27, 11.9], "500 to 550": [6.1, 0.272, 4.0, 0.28, 9.6], "550 to 600": [5.9, 0.256, 3.3, 0.25, 8.9], "600 to 650": [5.4, 0.227, 2.4, 0.22, 6.0], "650 to 700": [4.6, 0.196, 1.6, 0.18, 4.6], "700 to 750": [4.2, 0.131, 0.9, 0.12, 2.6], "750 to 800": [2.1, 0.053, 0.2, 0.05, 1.3], "800 to 850": [0.5, 0.026, 0.0, 0.03, 0.4], "850 to 900": [0.2, 0.013, 0.0, 0.01, 0.2]}}, "dielectric_response": {"method": "Perturbation theory in r²SCAN+rVV10 by our DFT code, on a shifted 2×2×2 mesh, with the ions' part from the harmonic modes at Γ. One soft mode can dominate that part in a cell, so these are medians over every cell.", "known_error": "These weren't themselves checked against measurements. In 356 oxide cells both constants were a median 2% above those of a method in VASP, whose static constant erred by about 25% against measured oxides. That one was 1.6 to 1.8 times too high for five of nine films with much La or Zr, and only 0.4 to 0.6 of the four highest measured constants, those of Nb₂O₅, SrTa₂O₆, LaLuO₃ and a bismuth borate.", "electronic_dielectric_constant": 4.4, "static_dielectric_constant": 16.9, "mean_born_charges_e": {"In": 3.44, "O": -2.11, "Sn": 4.11}}, "run_times": ["r²SCAN+rVV10 relaxation, perturbation theory with a field and Allen–Feldman sums in our DFT code, 6 runs (98 to 103 atoms): 564 to 865 s each on 16 vCPUs (AMD EPYC)."]}